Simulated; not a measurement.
{"formula": "Sr2GdWO6", "space_group": "C2/m", "property": "orbital make-up of the electronic states", "method": {"name": "r²SCAN+U (U = 3 eV on W), with Löwdin's projections of the states", "program": "our DFT code", "known_error": "In our tests on eleven compounds of Cr to Ni, VASP's U, which acts on other orbitals than our DFT code's, gave the d states 1 to 9 points more of the valence edge, in one made the lowest empty state another band's, and moved the d states' centre up by up to 0.4 eV and the anion's p down by up to 0.6 in the five where those were compared, while another choice of orbitals often changes a share by 10 to 60% of itself."}, "notes": ["Our DFT code projects the states on free atoms' orbitals, made orthogonal by Löwdin's method, and our own script averages over energy, so counts and shares are approximate.", "A shell's centre is the mean energy of the middle 80% of its filled states, over all its element's atoms, and its marks are the means around their 10% and 90% points. Its count includes its share of the bonds, so a formally empty shell has one too.", "What a shell has below the lowest energy that is counted, as in the 2s bands of N, O and F, is left out, so its count can be short.", "r²SCAN puts Gd's filled 4f states about 3 eV too high, and its empty ones too low.", "Energies are from the valence-band top, and states are counted down to −12 eV. A shell may have gaps between its marks, so its centre is a mean and needn't be a level. Weight in a distant band can pull a mark far out, and the centre too.", "The U lowers the filled states of the shell that it acts on and raises the empty ones, so these figures depend on its size.", "The shares of the highest filled and the lowest empty state are means over any states that are degenerate with them. Those within 0.3 eV can differ, since a flatter band nearby can outweigh that state.", "The rest of the states lies in shells that aren't named, such as most elements' outer s, or in no orbital, as between the atoms. Most metals' empty p shells aren't projected on, so their neighbours' counts and shares take in part of that weight.", "The empty d shell of Sr is projected on for the shares, and not for the counts.", "The d shells of Sr and Gd are wide enough to take in part of the neighbours' states, so their weight in the filled states can be too high.", "These states are calculated without spin–orbit coupling, which would split Gd 4f and W 5d.", "The remaining notes are on the crystal's structure and ground state.", "The gap in r²SCAN+U may be too narrow, but a U on Mo or W can also open a gap in a crystal that is really a metal.", "The magnetic orders were compared without spin–orbit coupling, which is strong on W, and can change which is lowest.", "r²SCAN+U can choose the wrong magnetic order, or give one to a crystal that really has none."], "caution": "The crystal's structure or ground state is in some doubt; see the notes after the results.", "values": {"filled_shells": {"Gd 5d": {"electrons_per_atom": 1.3, "centre_eV": -4.61, "lower_mark_eV": -6.3, "upper_mark_eV": -2.8}, "Gd 4f": {"electrons_per_atom": 7.1, "centre_eV": -3.87, "lower_mark_eV": -4.4, "upper_mark_eV": -3.0}, "W 5d": {"electrons_per_atom": 3.2, "centre_eV": -5.26, "lower_mark_eV": -6.5, "upper_mark_eV": -0.5}, "O 2p": {"electrons_per_atom": 5.0, "centre_eV": -4.07, "lower_mark_eV": -6.1, "upper_mark_eV": -2.6}}, "shares_within_0.3_eV_of_the_valence_band_top_percent": {"W 5d": 51, "O 2p": 36, "Gd 5d": 4, "Sr 4d": 4, "Gd 4f": 1, "the rest": 3}, "shares_within_0.3_eV_of_the_conduction_band_bottom_percent": {"W 5d": 64, "Gd 5d": 17, "O 2p": 12, "Sr 4d": 5, "the rest": 2}, "shares_of_the_highest_filled_state_percent": {"W 5d": 51, "O 2p": 39, "Sr 4d": 4, "Gd 4f": 2, "the rest": 4}, "shares_of_the_lowest_empty_state_percent": {"W 5d": 65, "Gd 5d": 21, "O 2p": 9, "Sr 4d": 4, "the rest": 2}}, "structure": {"cell": {"a": 10.021, "b": 5.911, "c": 5.926, "beta": 125.43}, "sites": [["Sr", "4i", 0.2471, 0, 0.7288], ["Gd", "2a", 0, 0, 0], ["W", "2d", 0, 0.5, 0.5], ["O", "4i", 0.275, 0, 0.1829], ["O", "8j", 0.0527, 0.2619, 0.3187]], "relaxed_in": "r²SCAN+U (U = 3 eV on W)", "starting_structure": "a calculated one from the Alexandria database"}, "ground_state": {"method": "r²SCAN+U", "program": "our DFT code", "energy_above_hull_meV_per_atom": 32, "magnetic_order": "antiferromagnetic"}, "notes_on_the_results": {"notes": ["The remaining notes are on the crystal's structure and ground state.", "The lowest calculated mixture of competing phases rests on the fitted energy of W, with which that metal's compounds are usually off by 0.1 eV for each of its atoms, and seldom by over 0.3. Alloys and other metal-rich compounds of W are left out in r²SCAN+U, and one of them might lower the mixture.", "The electrons with a U may settle in several states, and this is the lowest that a search found in this cell."]}, "run_times": {"this_property": ["Our DFT code, r²SCAN+U single point with density of states, 2 runs (20 atoms, 75 k-points, 700-point k-mesh for the density of states, spin-polarised): 8.4 to 8.6 min each on 16 vCPUs (AMD EPYC).", "Of these, the runs added for the analysis of the shells (methods run: r²SCAN+U) used 2.3 vCPU-hours.", "Of these, the runs added for the analysis of the band edges (methods run: r²SCAN+U) used 2.2 vCPU-hours.", "A calculation may also rest on runs that weren't added for it."]}}